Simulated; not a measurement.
{"formula": "GaPTeSe3", "space_group": "P1", "property": "Bader charges", "method": {"name": "r²SCAN+rVV10, with Bader's analysis of the density", "program": "our DFT code", "known_error": "In our tests on over 100 crystals, our DFT code's and VASP's mean charges of an element differed by 0.01 e in the median, and by about 0.3 e at most, in perchlorates, where our DFT code's match a calculation with all the electrons."}, "notes": ["A Bader charge is not an oxidation state: in a salt it's usually smaller, and in an alloy it also counts how the atoms share the space.", "Our own script averages the atoms' charges, and gives any maximum of the density on a bond between two like atoms of a non-metal or metalloid to those atoms.", "The values leave out spin–orbit coupling.", "The remaining notes are on the crystal's structure and ground state.", "Without spin–orbit coupling, a narrow gap in r²SCAN+rVV10 of a compound of Sb, Te, Hg or Tl can be too wide as well as too narrow."], "values": {"mean_charges_e": {"Ga": 0.94, "P": 0.32, "Te": -0.04, "Se": -0.41}, "mean_basin_volumes_Å3": {"Ga": 15.6, "P": 16.3, "Te": 37.8, "Se": 32.0}}, "structure": {"cell": {"a": 5.804, "b": 5.954, "c": 6.246, "alpha": 116.29, "beta": 117.35, "gamma": 90.65}, "sites": [["Ga", "1a", 0, 0, 0], ["P", "1a", 0.262, 0.7711, 0.5082], ["Te", "1a", 0.8555, 0.41, 0.2354], ["Se", "1a", 0.1556, 0.1139, 0.75], ["Se", "1a", 0.3775, 0.8747, 0.2634], ["Se", "1a", 0.5966, 0.6492, 0.7539]], "relaxed_in": "r²SCAN+rVV10", "starting_structure": "a calculated one from the Open Quantum Materials Database"}, "ground_state": {"method": "r²SCAN+rVV10", "program": "our DFT code", "energy_above_hull_meV_per_atom": 59, "magnetic_order": "none"}, "run_times": {"this_property": ["Our DFT code, r²SCAN+rVV10 single point with Bader charges (6 atoms, 252 k-points): 16 s on 16 vCPUs (AMD EPYC)."]}}